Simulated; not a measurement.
{"formula": "Ce6Mg23Si", "space_group": "Fm-3m", "property": "magnetic moments under pressure", "method": {"name": "r²SCAN, from cells of slightly less and more volume with the shape and atoms relaxed, at 0 K", "program": "dft", "known_error": "In our tests of r²SCAN on three strongly magnetic metals, the net moment's fall with pressure was within 12% of the measured one in two of them, but three times too small in YFe₂, and in 29 crystals whose d ln m/d ln V was 1 or more, another meta-GGA found no magnetic order in half, and typically differed by a factor of two in the rest."}, "notes": ["The remaining notes are on the crystal's structure and ground state.", "r²SCAN leaves the 4f electron of trivalent Ce at the Fermi level, which can make an insulator a metal. A partly filled 4f shell has several states in r²SCAN, and a calculation can end in one that is up to 0.1 eV per atom above the lowest.", "r²SCAN can give a metal moments that are too large, or that the real one lacks, and can choose the wrong order."], "caution": "The crystal's structure or ground state is in some doubt; see the notes after the results.", "values": {"log_moment_slope_with_log_volume": 0.2, "hydrostatic_bulk_modulus_GPa": 38.8}, "structure": {"cell": {"a": 14.574}, "sites": [["Ce", "24e", 0.2962, 0, 0], ["Mg", "4a", 0, 0, 0], ["Mg", "24d", 0, 0.25, 0.25], ["Mg", "32f", 0.122, 0.122, 0.122], ["Mg", "32f", 0.3284, 0.3284, 0.3284], ["Si", "4b", 0.5, 0.5, 0.5]], "relaxed_in": "r²SCAN", "starting_structure": "a measured one from the Crystallography Open Database"}, "ground_state": {"method": "r²SCAN", "program": "dft", "energy_above_hull_meV_per_atom": 0, "magnetic_order": "ferromagnetic", "kind_of_order_is_decided_in_this_method": false}, "notes_on_the_results": {"notes": ["With 2% less and more volume (steps of 0.02 in ln V), and the shape and atoms relaxed, in the same magnetic order, the pressure changes by +0.80 and −0.75 GPa, which is a bulk modulus of 38.8 GPa.", "The integral of the spin density's size, which is 0.26 μB per atom, changes by −0.39% when squeezed and by +0.43% when stretched, so d ln m/d ln V is 0.20. The net moment changes by −0.030 and +0.031 μB per formula unit.", "The remaining notes are on the crystal's structure and ground state.", "The magnetic order is undecided, since the lowest states are too close to rank with confidence."]}, "run_times": {"this_property": ["r²SCAN relaxation in a fixed cell, 3 runs (30 atoms, 5×5×5 k-mesh, spin-polarised, 3 steps): 2.3 to 4.1 min each on 16 vCPUs (Intel Xeon), summing to 9.8 min."]}}